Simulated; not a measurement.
{"formula": "LaCo3", "space_group": "R-3m", "property": "optical response and colour of a metal", "method": {"name": "r²SCAN", "program": "dft", "known_error": "In our tests on 21 metals, its reflectance near 633 nm missed the measured one by 4 percentage points in the median, but by 19 to 28 in copper, TiN and AuAl₂, and in an earlier test by 38 in VN."}, "notes": ["The spectrum is that of independent particles, without local fields or spin–orbit coupling. The free electrons' damping isn't calculated, but taken as 0.1 eV. The transitions between bands are smeared by 0.1 eV, and their lifetimes, which would smooth peaks and dips, are left out.", "A reflectance is a flat surface's at normal incidence, and the colour is that of its mirror reflection in daylight. They and ε are means over polarisations. The film is free-standing and has that mean ε, and the sunlight is AM1.5G. The sphere is far smaller than the wavelength, and a value for a range is a mean over photon energy.", "These are the figures of the magnetic order that is given, and can change much with that order. The plasma energy and colour can be far off if the moments are false. r²SCAN misplaces the f levels of La, so the transitions from or to them are unreliable.", "The lowest plasmon is taken as the first energy at which ε₁ rises through zero with an ε₂ under 2, or under 5 if that zero is sharp. The strongest peak of energy loss can lie far higher. Over 8 eV ε₁ often grazes zero, so the plasmon can be many eV wide, and another zero could have counted. Its energy hasn't been tested against measurement.", "The remaining notes are on the crystal's structure and ground state.", "r²SCAN can give a metal moments that are too large, or that the real one lacks, and can choose the wrong order."], "caution": "The crystal's structure or ground state is in some doubt; see the notes after the results.", "values": {"unscreened_plasma_energy_of_free_electrons_eV": 3.09, "least_unscreened_plasma_energy_over_polarisations_eV": 1.83, "polarisation_of_plasmon_and_onset": "across c", "lowest_plasmon_eV": 9.2, "interband_onset_eV": null, "reflectance_percent": {"450 nm": 57, "550 nm": 57, "633 nm": 54, "650 nm": 54}, "permittivity_at_633_nm": {"ε1": 5.2, "ε2": 24}, "interband_ε2": {"0.5 eV": 71, "0.75 eV": 35, "1 eV": 25, "1.25 eV": 19, "1.5 eV": 20, "2 eV": 24, "3 eV": 17, "5 eV": 5.6}, "colour_CIELAB": {"L*": 80, "a*": -2, "b*": -1, "C*": 2}, "sunlight_absorbed_by_an_opaque_piece_percent": 43, "daylight_through_a_10_nm_film_percent": 18, "width_of_hyperbolic_range_eV": 0.0, "absorption_of_a_small_sphere_in_water_um2_per_um3": {"400 to 700 nm": 12, "700 to 1350 nm": 5.2}, "mean_interband_ε2_from_800_to_2500_nm": 30}, "structure": {"cell": {"a": 4.073, "c": 15.129}, "sites": [["La", "3a", 0, 0, 0], ["Co", "3b", 0, 0, 0.5], ["Co", "6c", 0, 0, 0.1865]], "relaxed_in": "r²SCAN", "starting_structure": "a calculated one from the Alexandria database"}, "ground_state": {"method": "r²SCAN", "program": "dft", "energy_above_hull_meV_per_atom": 0, "magnetic_order": "antiferromagnetic"}, "notes_on_the_results": {"notes": ["The free electrons' plasma energy is 3.09 eV (3.6 across c and 1.8 along c). The plasmon is given for light polarised across c, where the crystal conducts best. That polarisation's ε₁ first rises through zero at 1.24 eV, but with an ε₂ of 22 that is too damped to count as a plasmon. The lowest zero that is sharp, or has little loss, is the plasmon at 9.20 eV.", "Up to 8 eV, the mean ε₂ of the transitions between bands has a local peak of 24 at 2.1 eV. For light polarised across c, the ε₂ of the transitions between bands is already over 1 at 0.3 eV, the lowest energy that is looked at, so no onset is given. A clear window, in which it stays under 1 just above the plasmon, is looked for only where the plasmon lies under 5 eV.", "At 633 nm, depending on the polarisation, it reflects 57% across c and 49% along c, a contrast of 9 points by the unrounded values.", "The absorption of a small sphere of it in water has no strong, clear peak between 0.5 and 5 eV, but rises to 95 μm² per μm³ by 5 eV. The sphere's plasmon needs ε₁ near −3.5 and a small ε₂.", "From 2.13 eV to 3.41 eV, ε₁ is negative for one polarisation and positive for another, and that is the widest of several such stretches. But to count as hyperbolic it has to be larger in size than ε₂ in both, and no such range is 0.05 eV wide. Within that stretch it comes nearest at 2.76 eV, where ε is −7.5 + 18i across c and 4.5 + 19i along c.", "The remaining notes are on the crystal's structure and ground state.", "Learned potentials relaxed some other structures of this formula and put them higher, and DFT didn't calculate them, so one may still be lower."]}, "run_times": {"this_property": ["r²SCAN single point with independent-particle optics (8 atoms, 2,000 k-points, 161 bands, k·p interpolation between the k-points, spin-polarised): 2.3 min on 16 vCPUs (AMD EPYC)."]}}